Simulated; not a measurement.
{"formula": "Ca2ZnWN4", "space_group": "Pmn2_1", "property": "Seebeck coefficient against doping and temperature", "of": {"carriers": "holes"}, "method": {"name": "Boltzmann equation at a constant relaxation time, on r²SCAN's bands with spin–orbit coupling", "program": "The DFT code and BoltzTraP2 26.3.1", "known_error": "In our only tests with gaps over 1 eV in r²SCAN, on three oxides and TiCoSb, whose gaps reach 2.2 eV, it fell short of all 14 measured coefficients, typically by a third."}, "notes": ["BoltzTraP2 interpolated the bands from 171 k-points that symmetry leaves distinct, and misses further points near the edges by about 1 meV.", "Each mass is that of one parabolic band with as many holes and the same conductivity or Seebeck coefficient.", "The values without an axis are for grains of all orientations side by side.", "While one sign of carrier conducts, the coefficient depends on how the relaxation time changes with energy, and not on its length. The second set of values has scattering in proportion to the density of states, which in doped crystals missed measurements by more, nearly always falling short, and sometimes had the wrong sign.", "Doping only moves the Fermi level in the static crystal's bands, which is crude at 10²¹ per cm³. Phonon drag and polarons are left out, and whether the crystal can be so doped or so heated isn't calculated.", "The remaining notes are on the crystal's structure and ground state.", "The gap in r²SCAN is typically 20 to 30% too narrow, by our tests."], "caution": "Some of these results are doubtful; see the notes after them.", "values": {"net_doping_per_cm3": [1e+18, 1e+19, 1e+20, 1e+21], "seebeck_coefficient_microvolt_per_K": {"300 K": [762, 564, 368, 187], "600 K": [838, 640, 442, 246], "900 K": [874, 675, 477, 279]}, "seebeck_coefficient_with_scattering_by_density_of_states_microvolt_per_K": {"300 K": [657, 459, 266, 113], "600 K": [793, 595, 398, 214], "900 K": [855, 657, 459, 266]}, "seebeck_coefficient_by_axis_microvolt_per_K": {"a": {"300 K": [748, 550, 355, 182], "600 K": [842, 643, 446, 251], "900 K": [888, 690, 492, 296]}, "b": {"300 K": [763, 565, 369, 183], "600 K": [827, 628, 430, 232], "900 K": [851, 652, 454, 254]}, "c": {"300 K": [772, 574, 379, 201], "600 K": [859, 661, 463, 267], "900 K": [900, 702, 503, 306]}}, "conductivity_over_relaxation_time_1e18_per_ohm_m_s": {"300 K": [0.0052, 0.051, 0.51, 4.5], "600 K": [0.0037, 0.037, 0.36, 3.5], "900 K": [0.0031, 0.031, 0.3, 3.0]}, "conductivity_over_relaxation_time_by_axis_1e18_per_ohm_m_s": {"a": {"300 K": [0.0036, 0.036, 0.35, 3.0], "600 K": [0.0025, 0.025, 0.24, 2.3], "900 K": [0.0021, 0.021, 0.21, 2.1]}, "b": {"300 K": [0.0084, 0.083, 0.82, 7.4], "600 K": [0.0057, 0.057, 0.57, 5.4], "900 K": [0.0044, 0.044, 0.44, 4.2]}, "c": {"300 K": [0.0035, 0.035, 0.34, 3.1], "600 K": [0.0028, 0.028, 0.28, 2.7], "900 K": [0.0026, 0.026, 0.26, 2.6]}}, "fermi_level_below_the_valence_band_top_eV": {"300 K": [-0.16, -0.1, -0.04, 0.03], "600 K": [-0.39, -0.27, -0.15, -0.02], "900 K": [-0.63, -0.45, -0.27, -0.09]}, "conductivity_mass_in_electron_masses": {"300 K": [5.5, 5.5, 5.6, 6.3], "600 K": [7.7, 7.7, 7.7, 8.1], "900 K": [9.2, 9.2, 9.3, 9.5]}, "seebeck_mass_in_electron_masses": {"300 K": [8.0, 8.0, 8.1, 8.6], "600 K": [7.2, 7.2, 7.2, 7.1], "900 K": [6.3, 6.3, 6.3, 6.2]}, "highest_power_factor_over_relaxation_time_1e10_W_per_m_K2_s": {"300 K": 16, "600 K": 21, "900 K": 23}, "doping_at_that_power_factor_per_cm3": {"300 K": 1e+21, "600 K": 1e+21, "900 K": 1e+21}, "seebeck_coefficient_at_that_power_factor_microvolt_per_K": {"300 K": 187, "600 K": 246, "900 K": 279}, "gap_of_these_bands_eV": 2.64}, "structure": {"cell": {"a": 6.98, "b": 6.327, "c": 5.475}, "sites": [["Ca", "4b", 0.2477, 0.1827, 0], ["Zn", "2a", 0, 0.3376, 0.4849], ["W", "2a", 0, 0.6608, 0.9805], ["N", "2a", 0, 0.3963, 0.1231], ["N", "2a", 0, 0.6231, 0.6468], ["N", "4b", 0.2292, 0.8104, 0.0544]], "relaxed_in": "r²SCAN", "starting_structure": "a calculated one from the Alexandria database"}, "ground_state": {"method": "r²SCAN", "program": "dft", "energy_above_hull_meV_per_atom": 58, "magnetic_order": "none"}, "notes_on_the_results": {"notes": ["The holes are so heavy that they may hop rather than move in bands, which the calculation assumes.", "The bands have a gap of 2.64 eV, against a gap of 2.65 eV without spin–orbit coupling.", "Within 0.3 eV of their top, the valence bands have maxima at the zone-boundary point k = (0.5, 0.5, 0) (one valley, shared by 2 bands), at the zone-boundary point k = (0.5, 0.5, 0.5) (one valley, in one spin–orbit branch, 0.08 eV lower), at the zone-boundary point k = (0.5, 0, 0.5) (one valley, 0.09 eV lower), at the zone-boundary point k = (0.5, 0.5, 0) (one valley, shared by 2 bands, 0.22 eV lower) and further off at other points. Here k is in the reciprocal axes of the conventional cell. Valleys with a barrier of under 15 meV between them count as one. Where the coupling parts the spins, a valley that is named for a point may lie beside it.", "The highest power factor is sought among the dopings of 10¹⁷ to 10²¹ per cm³ that give the coefficient the carriers' own sign, and leave the Fermi level within 0.5 eV of the gap. At 300, 600 and 900 K it is still rising at one of those limits.", "The remaining notes are on the crystal's structure and ground state.", "The crystal lies 58 meV per atom above another structure of this formula, one from our own calculations in space group P2_1/m."]}, "run_times": {"this_property": ["r²SCAN+SOC single point with band energies, 3 runs (16 atoms, 48 k-points): from 14 s (bands at 4 k-points) to 2.2 min (bands at 168 k-points) on 16 vCPUs (Intel Xeon), summing to 3.2 min.", "BoltzTraP2, band interpolation and Boltzmann transport (16 atoms, 24 bands, 171 irreducible k-points): 7 s on 4 vCPUs (AMD EPYC).", "BoltzTraP2, band interpolation and search for valleys (16 atoms, 24 bands, 171 irreducible k-points): 3 s on 4 vCPUs (AMD EPYC).", "Together these used 52 vCPU-minutes."]}}